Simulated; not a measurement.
{"formula": "La2Cu2O5", "space_group": "Pbam", "property": "magnetic ordering temperature, exchange couplings and magnons", "method": {"name": "r²SCAN linear response, with a classical Monte Carlo", "program": "The DFT code and UppASD 6.0.2", "known_error": "On insulators it came within a fifth of the measured ordering temperature for 10 of 16 in our first test, but within a quarter for only 3 of 11 in a second, where it gave 0.5 to 5 times the measured one."}, "notes": ["The spins are turned slightly, with all the electrons free to relax, and the energy is mapped on E = −Σ J e·e over pairs of unit vectors, so a positive J favours parallel spins.", "The magnons are from linear spin-wave theory without anisotropy.", "The response is on a k-mesh of 90 points, with 372 empty bands and a smearing of 0.05 eV.", "The Curie–Weiss temperature is much rougher than an ordering temperature, and can have the wrong sign where couplings compete.", "A coupling's neighbours are the number of such pairs that an atom of its first site has, on average.", "With the same couplings, quantum spins S would have mean-field and Curie–Weiss temperatures (S + 1)/S times as large as these classical ones.", "On Cu, r²SCAN's magnons are probably too high, as Sr₂CuO₂Cl₂'s are by over half.", "The remaining notes are on the crystal's structure and ground state.", "r²SCAN can choose the wrong magnetic order, or give one to a crystal that really has none."], "caution": "The crystal's structure or ground state is in some doubt; see the notes after the results.", "structure": {"cell": {"a": 5.472, "b": 10.504, "c": 3.883}, "sites": [["La", "4g", 0.193, 0.1382, 0], ["Cu", "4h", 0.2056, 0.3945, 0.5], ["O", "2b", 0, 0, 0.5], ["O", "4g", 0.2135, 0.3964, 0], ["O", "4h", 0.0768, 0.7113, 0.5]], "relaxed_in": "r²SCAN", "starting_structure": "a measured one from the Crystallography Open Database"}, "values": {"neel_temperature_K": 246, "mean_field_temperature_K": 450, "curie_weiss_temperature_K": -251, "model_keeps_the_order": true, "magnon_bandwidth_meV": 398, "fastest_magnon_speed_km_per_s": 180, "slowest_magnon_speed_km_per_s": 34, "mean_spins_with_what_they_induce_μB": {"Cu": 0.66}, "chief_couplings": [{"pair": "Cu–Cu", "distance_Å": 3.16, "neighbours": 1, "spins": "opposed", "J_meV": -0.9}, {"pair": "Cu–Cu", "distance_Å": 3.88, "neighbours": 2, "spins": "opposed", "J_meV": -35.3}, {"pair": "Cu–Cu", "distance_Å": 3.91, "neighbours": 1, "spins": "opposed", "J_meV": -13.9}, {"pair": "Cu–Cu", "distance_Å": 4.09, "neighbours": 2, "spins": "parallel", "J_meV": 4.5}, {"pair": "Cu–Cu", "distance_Å": 5.51, "neighbours": 2, "spins": "parallel", "J_meV": 7.7}, {"pair": "Cu–Cu", "distance_Å": 8.7, "neighbours": 2, "spins": "opposed", "J_meV": -2.5}]}, "measured": ["The measured Néel temperature is 120 K, by NMR and muon spin relaxation (quoted by Luke et al., arXiv:cond-mat/9709123, 1997)."], "ground_state": {"method": "r²SCAN", "program": "dft", "energy_above_hull_meV_per_atom": 13, "magnetic_order": "antiferromagnetic"}, "notes_on_the_results": {"notes": ["In this calculation it is an insulator.", "All of one atom's couplings add up to: Cu +116 meV. In such a sum each counts as positive where it favours this order. The model fades them out between 7 and 14 Å, and each sum is of the faded ones, though the chief couplings are given whole. In the model, parallel spins lie 91 meV per spin above this order, with the structure held.", "In the model this order is stable against every small turn, so no spiral, canting or other order lies lower.", "The remaining notes are on the crystal's structure and ground state.", "Without a U, the gap in r²SCAN of a compound with moments on an open d shell can be several times too narrow."]}, "run_times": {"this_property": ["r²SCAN single point (36 atoms, 36 k-points, spin-polarised, light settings): 28 s on 16 vCPUs (Intel Xeon).", "r²SCAN single point with exchange couplings (36 atoms, 90 k-points, spin-polarised): 45 min on 16 vCPUs (AMD EPYC).", "UppASD, classical Heisenberg Monte Carlo temperature scan with the model's ground state and spin waves (8 spins and 796 couplings per cell, supercells of some thousands of spins): 16 s on 16 vCPUs (AMD EPYC).", "Together these used 12 vCPU-hours."]}}